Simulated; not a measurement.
{"formula": "Mn3GeN", "space_group": "Cmcm", "property": "magnetic moments under pressure", "method": {"name": "r²SCAN, from cells of slightly less and more volume with the shape and atoms relaxed, at 0 K", "program": "dft", "known_error": "In our tests of r²SCAN on three strongly magnetic metals, the net moment's fall with pressure was within 12% of the measured one in two of them, but three times too small in YFe₂, and in 29 crystals whose d ln m/d ln V was 1 or more, another meta-GGA found no magnetic order in half, and typically differed by a factor of two in the rest."}, "notes": ["r²SCAN can give V, Cr or Mn moments that are too large, or that the real metal lacks, and may then make it far too soft. In one test, on ten metals in which a third or more of the atoms were of those elements and had at least 1 μB, three bulk moduli were 24 to 43% below the measured ones, and the rest within 18%.", "The remaining notes are on the crystal's structure and ground state.", "r²SCAN can give a metal moments that are too large, or that the real one lacks, and can choose the wrong order.", "r²SCAN's large moments on Mn made several metals' volumes over 5% too large in our tests."], "caution": "Some of these results are doubtful; see the notes after them.", "values": {"log_moment_slope_with_log_volume": 0.82, "hydrostatic_bulk_modulus_GPa": 83.7}, "structure": {"cell": {"a": 3.076, "b": 10.969, "c": 7.631}, "sites": [["Mn", "4c", 0, 0.0367, 0.25], ["Mn", "8f", 0, 0.37, 0.0492], ["Ge", "4c", 0, 0.7376, 0.25], ["N", "4a", 0, 0, 0]], "relaxed_in": "r²SCAN", "starting_structure": "a calculated one from the Open Quantum Materials Database"}, "ground_state": {"method": "r²SCAN", "program": "dft", "energy_above_hull_meV_per_atom": 0, "magnetic_order": "antiferromagnetic"}, "notes_on_the_results": {"notes": ["With 2% less and more volume (steps of 0.02 in ln V), and the shape and atoms relaxed, in the same magnetic order, the pressure changes by +1.55 and −1.80 GPa, which is a bulk modulus of 83.7 GPa. Each 1% of volume changes a by 0.47%, b by 0.33% and c by 0.21%.", "The integral of the spin density's size, which is 2.36 μB per atom, changes by −1.82% when squeezed and by +1.46% when stretched, so d ln m/d ln V is 0.82.", "Its elastic constants didn't settle whether the structure is mechanically stable, and these results are for it with its symmetry kept."]}, "run_times": {"this_property": ["r²SCAN relaxation in a fixed cell, 8 runs (20 atoms, 360 k-points, spin-polarised): from 52 s to 79 s (both of those: 3 steps) on 16 vCPUs (Intel Xeon), summing to 8.5 min."]}}